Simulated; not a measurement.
{"formula": "Mn2Te2Se", "space_group": "R-3m", "property": "magnetocrystalline anisotropy and orbital moments", "method": {"name": "r²SCAN with spin–orbit coupling, in the projected form, by second variation, summed by tetrahedra", "program": "dft", "known_error": "On 20 ferromagnetic metals in our tests, given their measured structures and orders, it had the measured easy direction for 16 and the anisotropy constant within a factor of two for 10, but another order can reverse its sign. r²SCAN has no unique form for spins that can tilt. On 60 random magnets with small cells, in the DFT code but with smearing, older PAW data and coarser k-meshes, the spin–orbit part in its multicollinear form, which we trust less, differed from the projected form's by a median of 21%, and had the other sign for 6. In the projected form, second variation came within 10% of self-consistent runs for 56 of the 58 of those that had both."}, "notes": ["The anisotropy is for 0 K, and includes the dipolar energy. We haven't tested the orbital moments against measurements.", "The remaining notes are on the crystal's structure and ground state.", "Without a U, r²SCAN+rVV10 can turn an insulating sulfide or selenide with moments into a metal, as r²SCAN did GaV₄S₈ in our tests, though most such metals had no gap in HSE06 either.", "r²SCAN+rVV10 can give a metal moments that are too large, or that the real one lacks, and can choose the wrong order.", "r²SCAN's large moments on Mn made several metals' volumes over 5% too large in our tests."], "caution": "The crystal's structure or ground state is in some doubt; see the notes after the results.", "values": {"anisotropy_constant_MJ_per_m3": -5.41, "anisotropy_energy_meV_per_magnetic_atom": -2.0, "easy_plane_at_right_angles_to": "c", "direction_is_clear_of_the_k_point_error": true, "field_that_turns_it_out_of_the_plane_T": 18, "spin_magnetisation_T": 0.77, "orbital_moments_μB": {"spins along c": {"Mn": 0.038, "Te": 0.045, "Se": 0.001}, "spins along a": {"Mn": 0.039, "Te": 0.053, "Se": 0.004}}}, "structure": {"cell": {"a": 3.803, "c": 29.04}, "sites": [["Mn", "6c", 0, 0, 0.3881], ["Te", "6c", 0, 0, 0.2237], ["Se", "3a", 0, 0, 0]], "relaxed_in": "r²SCAN+rVV10", "starting_structure": "a calculated one from the Alexandria database"}, "ground_state": {"method": "r²SCAN+rVV10", "program": "dft", "energy_above_hull_meV_per_atom": 63, "magnetic_order": "ferromagnetic"}, "notes_on_the_results": {"notes": ["Spin–orbit coupling is added to the collinear state by second variation. In r²SCAN the spin moments within atomic spheres are Mn 4.09, Te −0.19 μB.", "The spins lie in the plane at right angles to c. Along c they cost 2.05 meV per magnetic atom more, so K = −5.41 MJ/m³, to within about 0.17 from the k-points and how they are summed.", "In meV per magnetic atom, the energy along a less that along c is made of −1.97 from spin–orbit coupling in second variation with smearing, −0.02 from removing the smearing and −0.05 from the dipolar fields between the atoms (without a sample's shape). Half the change in each element's spin–orbit energy is Mn −0.01, Te −1.62, Se +0.07. That splits what two elements cause together equally between them, and would add up to the first part if second order were exact.", "Orbital moments are means over a site's atoms, projected on orthogonalised (Löwdin) atomic orbitals, in second variation, and positive where parallel to the atom's spin.", "As a magnet it has no easy axis, and so no magnetic hardness.", "The dipolar part is summed over the spin density of the run without spin–orbit coupling. It leaves out each atom's field on itself, taking an atom to be all the points that lie nearest to it.", "In its projected form, r²SCAN sees the spin density only along the direction that is being tested, so a tilt of the spins away from that direction has no exchange field.", "The finest k-mesh has 3,456 points. The directions' energies are summed on it by tetrahedra, which have no smearing but converge more slowly with the k-mesh. The density, the spin and orbital moments and the elements' shares have a Gaussian smearing of 0.1 eV. The PAW data and the cutoff, of 528 eV, are the defaults of the DFT code.", "The remaining notes are on the crystal's structure and ground state.", "The Mn ions lie on a symmetry axis and, by a rough count from the net moment, may have their d level partly filled, and no run started from a Jahn–Teller distortion that alternates from ion to ion. So r²SCAN+rVV10 could have missed a gap that needs such a distortion, or an order of the orbitals or charges."]}, "run_times": {"this_property": ["r²SCAN single point (5 atoms, 432 k-points, spin-polarised): 12 s on 4 vCPUs (Intel Xeon).", "NumPy and SciPy, dipolar sum over the spin density: 2 s on 4 vCPUs (Intel Xeon).", "r²SCAN single point with force-theorem magnetic anisotropy, continued from the converged state (5 atoms, 432 k-points, 3,456-point k-mesh for the non-self-consistent bands, spin-polarised): 85 s on 4 vCPUs (Intel Xeon).", "Together these used 6.6 vCPU-minutes."]}}